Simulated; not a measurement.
{"formula": "NiGaAtO6", "space_group": "P-31c", "property": "relaxed structure and formation energy", "method": {"name": "r²SCAN+U (U = 2.4 eV on Ni)", "program": "our DFT code", "known_error": "On oxides and halides with a U in our tests, it missed measured formation enthalpies by 0.03 eV per atom and volumes by 1% on average."}, "notes": ["DFT took every step of the relaxation. No distortion of lower symmetry was looked for, except any that an order of spins or orbitals brings, so the crystal may be unstable against one.", "The values with spin–orbit coupling rest on a further run, with no atom moved and the spins started along c. All the others leave it out. In our tests on six compounds, our DFT code and VASP differed by 0.01 eV per atom on average in the coupling's effect on the formation energy.", "The hull is built from a list of measured and predicted phases of these elements, in the same method. Most of those were relaxed by a learned potential and then loosely by DFT, which in a few left the potential's cell as it was.", "The energies of the metals with a U, and of O₂, F₂ and Cl₂, each have a shift that is fitted to measured formation enthalpies.", "Our list of phases has no other structure of this formula, so none was compared.", "Nearly all the compounds of At from which the hull is built are copies of like elements' compounds, so a missing competing phase is likelier than usual.", "Spin–orbit coupling, left out unless a result names it, is strong in At. In our r²SCAN tests it raised four astatides' formation energies by 0.2 eV per At atom, lowered KAtF₄'s by as much, and narrowed the astatides' gaps by up to 0.9 eV.", "Astatine has no stable isotope, so this crystal is radioactive.", "In our tests on oxides of divalent Mn or Ni, the gap in r²SCAN with a U was mostly too narrow, by up to 1.8 eV.", "r²SCAN+U can choose the wrong magnetic order, or give one to a crystal that really has none."], "structure": {"cell": {"a": 5.131, "c": 8.904}, "sites": [["Ni", "2b", 0, 0, 0], ["Ga", "2c", "1/3", "2/3", 0.25], ["At", "2d", "2/3", "1/3", 0.25], ["O", "12i", -0.0033, 0.3453, 0.6291]], "relaxed_in": "r²SCAN+U (U = 2.4 eV on Ni)", "before_relaxation": {"source": "a guess, made by putting other elements into another crystal's structure, with its cell estimated from like compounds, by learned potentials and a fit to DFT's volumes", "space_group": "P-31c", "cell": {"a": 5.132, "c": 8.611}, "sites": [["Ni", "2b", 0, 0, 0], ["Ga", "2c", "1/3", "2/3", 0.25], ["At", "2d", "2/3", "1/3", 0.25], ["O", "12i", 0.0136, 0.3588, 0.6323]]}}, "values": {"formation_energy_eV_per_atom": -0.912, "energy_above_hull_meV_per_atom": 175, "band_gap_eV": 0.73, "gap_is_direct": false, "least_direct_gap_eV": 1.07, "density_g_per_cm3": 7.11, "volume_Å3_per_atom": 11.28, "magnetic_order": "antiferromagnetic", "kind_of_order_is_decided_in_this_method": true, "net_moment_μB_per_formula_unit": 0.0, "formation_energy_with_spin_orbit_eV_per_atom": -0.829, "band_gap_with_spin_orbit_eV": 0.77, "dimensions_of_bonding": 3, "is_polar": false, "nearest_neighbours_Å": {"Ga–O": 1.98, "At–O": 2.0, "Ni–O": 2.12}, "neighbours": {"Ni": "6 O at 2.12 Å [NiO₆ octahedron, angles 87 to 93°]", "Ga": "6 O at 1.98 Å [GaO₆ octahedron, angles 85 to 93°]", "At": "6 O at 2.00 Å", "O": "1 Ga at 1.98 Å, 1 At at 2.00 Å and 1 Ni at 2.12 Å"}, "shortest_distances_of_other_pairs_Å": {"Ni–Ga": 3.71}, "lowest_mixture_of_other_formulas": [{"formula": "NiAt2O6", "space_group": "P2_1", "share_of_atoms": 0.5, "formation_energy_eV_per_atom": -0.657, "structure_is_by_analogy": true}, {"formula": "NiGa2O4", "space_group": "P4_122", "share_of_atoms": 0.389, "formation_energy_eV_per_atom": -1.951, "structure_is_from": "OQMD"}, {"formula": "O2", "share_of_atoms": 0.111}], "energy_above_that_mixture_meV_per_atom": 175}, "notes_on_the_results": {"notes": ["Through its 6 O, Ni shares corners with 6 Ga and 6 At. Through its 6 O, Ga shares edges with 3 At, and corners with 6 Ni. Through its 6 O, At shares edges with 3 Ga, and corners with 6 Ni.", "The formation energy is relative to Ni's fitted energy, α-Ga, solid At₂ (a calculated form, as the solid has never been made) and O₂'s fitted energy.", "The relaxed crystal is itself among the listed phases, one built by analogy with a form of NiGaIO₆.", "Occupations of the d shells' natural orbitals, out of 1 for each spin, with U = 2.4 eV on Ni: Ni, majority 1.00 × 3, 0.99 × 2 and minority 1.00, 0.99 × 2, 0.12 × 2.", "The band gap is indirect, from a point near k = (0.67, −0.33, 0.3) to Γ. The least direct gap lies at Γ. Here k is in the reciprocal axes of the conventional cell.", "Spin–orbit coupling changes the gap by at most a third, and on average narrows the direct gaps by under a third of the least one, so the bands are taken not to be inverted by it."]}, "run_times": {"relaxation_and_ground_state": ["Our DFT code, r²SCAN+U single point, 3 runs (18 atoms): from 38 s (144 k-points, light settings) to 68 s (144 k-points, spin-polarised, light settings) on 4 vCPUs (Intel Xeon), summing to 2.5 min.", "Our DFT code, r²SCAN+U single point, 10 runs (spin-polarised): from 11 s (36 atoms, 72 k-points, light settings) to 2.3 min (72 atoms, 48 k-points, light settings) on 16 vCPUs, summing to 8.2 min.", "Our DFT code, r²SCAN+U relaxation, 2 runs (18 atoms, spin-polarised): 42 s (144 k-points, 2 steps) and 77 s (48 k-points, 11 steps) on 16 vCPUs (Intel Xeon).", "Our DFT code, r²SCAN+U single point with band energies, 3 runs (18 atoms, spin-polarised): from 9 s (75 k-points, bands at 12 k-points) to 75 s (320 k-points, bands at 105 k-points) on 16 vCPUs, summing to 2.0 min.", "Our DFT code, r²SCAN+U+SOC single point with band energies, 2 runs (18 atoms, 75 k-points): 35 s (bands at 12 k-points) and 13 min (with a search for the band edges over many further k-points) on 16 vCPUs.", "Together these used 7.0 vCPU-hours."]}}